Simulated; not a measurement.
{"formula": "Ni7Pt", "space_group": "Fm-3m", "property": "magnetic ground state among collinear orders", "method": {"name": "r²SCAN", "program": "dft", "known_error": "On metals of V to Ni other than oxides and halides in our tests, it told rightly whether a magnet has a net moment or is an antiferromagnet in 82 of 96, made strong magnets' net moments 14% too large on average, and gave moments to 13 of 22 that have no magnetic order. Its competing phases and elements may have used one too. Put on one zero, their energies agreed within 0.13 meV per atom in nine of ten, but about one magnetic run in fifty ended in another state."}, "notes": ["The moments are spins alone, and a site's is that within a sphere whose radius is about 0.4 of its atom's shortest bond.", "A label such as Ni1 counts that element's sites, in the structure's order.", "The values with spin–orbit coupling rest on a further run, with no atom moved and the spins started along c. All the others leave it out.", "Moments that are too large can reverse the polarisation's sign, as they do in iron.", "In our tests r²SCAN made most magnetic metals' net moments too large, a few by over half. A weak moment can be several times too large, and even a large one may not be real."], "caution": "Some of these results are doubtful; see the notes after them.", "values": {"magnetic_order": "ferromagnetic", "kind_of_order_is_decided_in_this_method": true, "net_moment_μB_per_formula_unit": 5.58, "magnetisation_T": 0.72, "site_moments_μB": {"Ni1": 0.92, "Ni2": 0.81, "Pt": 0.3}, "spin_polarisation_at_fermi_level_percent": -73, "with_spin_orbit": {"sizes_of_spin_moments_μB": {"Ni": 0.84, "Pt": 0.32}, "net_spin_moment_μB_per_formula_unit": 5.72}, "without_it_on_the_same_k_points": {"sizes_of_spin_moments_μB": {"Ni": 0.85, "Pt": 0.32}, "net_spin_moment_μB_per_formula_unit": 5.75}, "list_of_orders": [{"order": "parallel spins", "energy_meV_per_magnetic_atom": 0}, {"order": "spins opposed in 1/4 of the Ni1–Ni2 pairs at 2.52 Å and 1/4 of the Ni2–Ni2 pairs at 2.52 Å", "energy_meV_per_magnetic_atom": 66}, {"order": "spins opposed in 1/3 of the Ni1–Ni2 pairs at 2.52 Å and 1/3 of the Ni2–Ni2 pairs at 2.52 Å", "energy_meV_per_magnetic_atom": 88}]}, "structure": {"cell": {"a": 7.119}, "sites": [["Ni", "4a", 0, 0, 0], ["Ni", "24d", 0, 0.25, 0.25], ["Pt", "4b", 0.5, 0.5, 0.5]], "relaxed_in": "r²SCAN", "starting_structure": "a calculated one from the Alexandria database"}, "ground_state": {"method": "r²SCAN", "program": "dft", "energy_above_hull_meV_per_atom": 10}, "notes_on_the_results": {"notes": ["By their coarse meshes of k-points, the list's energies can be several meV off.", "The polarisation is averaged over about 0.1 eV, and is negative since it favours the minority spin.", "This is the lowest state found from 11 collinear starts. The list's distances and energies, per Ni, are from rougher runs with fewer k-points, on the structure relaxed from parallel spins. With the two compared states relaxed and with the full k-points, the best other state lies 65 meV per Ni higher. The list leaves out further states, from +98 up."]}}